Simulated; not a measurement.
{"formula": "GdFeO3", "space_group": "Pnma", "property": "how the gap and the moments change with volume and pressure", "method": {"name": "a calculation under pressure, starting from the crystal as relaxed in BLYP", "program": "our DFT code", "run_in": "BLYP", "as_run": ["Our DFT code calculated the response to pressure, in BLYP."], "in_general": "The crystal is held at 2% less and more volume, or 1% if its gap is narrow, with its shape and atoms relaxed, in the ground state's own method and magnetic order. The gap is that method's own, and not a hybrid's. No slope counts where the two sides differ widely, as when another band edge or spin state takes over. Our DFT code or VASP gives each cell's forces, stress, moments and levels. Our DFT code relaxes the atoms, and our own scripts do so for VASP, whose stress they correct for its cutoff. They also choose the cells and take differences."}, "notes": ["Our DFT code calculated the response to pressure, in BLYP.", "These calculations were built for searches that have targets. A number that is said to meet or count for no target, or not to be judged, is one that we don't rely on."], "caution": "Some of these results are doubtful; see the notes after them.", "structure": {"cell": {"a": 5.742, "b": 7.782, "c": 5.413}, "sites": [["Gd", "4c", 0.0684, 0.25, 0.4823], ["Fe", "4a", 0, 0, 0], ["O", "4c", 0.4624, 0.25, 0.6081], ["O", "8d", 0.1952, 0.5557, 0.697]], "relaxed_in": "BLYP", "starting_structure": "a measured one from the Crystallography Open Database"}, "values": {"gap's_slope_with_the_logarithm_of_the_volume_in_eV": null, "gap's_slope_with_pressure_in_meV_per_GPa": null, "least_direct_gap's_slope_with_the_logarithm_of_the_volume_in_eV": null, "growth_of_the_moments_for_1%_more_volume_in_%": 0.12, "bulk_modulus_under_hydrostatic_pressure_in_GPa": 153}, "notes_on_the_results": {"notes": ["Under pressure: with 2% less and more volume (steps of 0.02 in ln V), and the shape and atoms relaxed, in the same magnetic order, the pressure changes by +3.20 and −2.91 GPa, which is a bulk modulus of 153 GPa. Each 1% of volume changes a by 0.29%, b by 0.40% and c by 0.31%.", "The BLYP gap changes by −32 meV when squeezed and by +21 meV when stretched. Those make no single slope. The squeezed side alone gives a dE/d ln V of 1.60 eV and the stretched side 1.04, and neither counts for a target.", "The least direct gap changes by −32 meV when squeezed and by +21 meV when stretched. Those make no single slope. The squeezed side alone gives a dE/d ln V of 1.60 eV and the stretched side 1.04, and neither counts for a target.", "The integral of the spin density's size, which is 2.19 μB per atom, changes by −0.26% when squeezed and by +0.24% when stretched, so d ln m/d ln V is 0.12."]}, "run_times": {"this_calculation": ["Our DFT code, BLYP relaxation in a fixed cell, 8 runs (20 atoms, 180 k-points, spin-polarised): from 96 s to 2.9 min (both of those: 4 steps) on 16 vCPUs, summing to 17 min.", "Our DFT code, BLYP single point with band energies, 3 runs (20 atoms, 180 k-points, spin-polarised): from 63 s to 80 s (both of those: bands at 58 k-points) on 16 vCPUs, summing to 3.6 min.", "Together these used 5.5 vCPU-hours."]}}